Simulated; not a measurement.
{"formula": "K2Ag2NpS4", "space_group": "C2/m", "property": "effective masses", "method": {"name": "r²SCAN without spin–orbit coupling or phonons, as the bare bands' conductivity masses, averaged over each edge's carriers at 300 K", "program": "The DFT code and BoltzTraP2 26.3.1", "known_error": "We have no test on magnets or on bands as narrow as its electrons', whose masses depend strongly on the functional, and whose real carriers often hop as small polarons."}, "notes": ["A carrier's mass is the harmonic mean over directions.", "The distance to the next band is the least at one k-point, among the states within 0.1 eV of the edge.", "The masses are averaged over magnetic domains.", "The moments are held in their order, which a real crystal may have lost at 300 K. Another order, even of nearly the same energy, can halve or double a heavy mass.", "In reality an actinide's 5f bands are much changed by spin–orbit coupling and by correlation, which are left out, so the figures for any edge that is made of them are only a rough guide.", "The remaining notes are on the crystal's structure and ground state.", "A partly filled 5f shell has several states in r²SCAN, and a calculation can end in one that is up to 0.1 eV per atom above the lowest, with another gap and another ranking of the magnetic orders.", "The ground state's moments on neptunium are the spins alone, without the orbital moments that spin–orbit coupling brings. The real moments on neptunium, and their order, may be quite different, or they may vanish.", "r²SCAN puts the filled 5f levels of neptunium too high and the empty ones too low, so the real gap may be much wider than r²SCAN's.", "r²SCAN can choose the wrong magnetic order, or give one to a crystal that really has none."], "caution": "Some of these results are doubtful; see the notes after them.", "structure": {"cell": {"a": 14.94, "b": 4.103, "c": 7.67, "beta": 111.01}, "sites": [["K", "4i", 0.1361, 0, 0.5667], ["Ag", "4i", 0.3195, 0, 0.0189], ["Np", "2a", 0, 0, 0], ["S", "4i", 0.1926, 0, 0.1943], ["S", "4i", 0.4911, 0, 0.2364]], "relaxed_in": "r²SCAN", "starting_structure": "a calculated one from the Alexandria database"}, "values": {"electron_mass_mₑ": 8.5, "electron_masses_by_direction_mₑ": {"along b": 4.6, "at 9° from the normal to the bc plane": 9.4, "at 9° from c": 31}, "electron_density_of_states_mass_mₑ": 9.4, "effective_density_of_conduction_states_at_300_K_per_cm3": 7.3e+20, "distance_to_the_next_conduction_band_of_its_spin_eV": 0.0, "hole_mass_mₑ": 1.3, "hole_masses_by_direction_mₑ": {"along b": 0.54, "at 3° from a": 2.8, "at 3° from the normal to the ab plane": 22}, "hole_density_of_states_mass_mₑ": 2.4, "effective_density_of_valence_states_at_300_K_per_cm3": 9.2e+19, "distance_to_the_next_valence_band_of_its_spin_eV": 0.31}, "ground_state": {"method": "r²SCAN", "program": "dft", "energy_above_hull_meV_per_atom": 0, "magnetic_order": "antiferromagnetic"}, "notes_on_the_results": {"notes": ["The gap of these bands, 0.98 eV, is well under HSE06's, 1.84, so their edges may be other states than the real ones, or have other shapes.", "The magnetic cell is twice as large as the crystal's primitive cell. That folds the bands, so the next band can be the same one, brought from another wavevector.", "A check of the slopes at some points suggests that the interpolation makes the electrons about 13% too heavy."]}, "run_times": {"this_property": ["r²SCAN single point with band energies, 5 runs (18 atoms, 120 k-points, spin-polarised): from 2.0 min to 4.5 min (both of those: bands at 320 k-points) on 16 vCPUs, summing to 16 min.", "BoltzTraP2, band interpolation and Boltzmann transport (18 atoms, 14 bands, 610 irreducible k-points): 9 s on 4 vCPUs (Intel Xeon).", "Together these used 4.3 vCPU-hours."]}}